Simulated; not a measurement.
{"formula": "Na4P3", "space_group": "Cmcm", "property": "lattice thermal conductivity", "of": {"temperature_K": 600}, "method": {"name": "the phonons' Boltzmann equation with three-phonon, four-phonon and isotope scattering but none by electrons, and wave-like tunnelling between branches, on forces from r²SCAN", "program": "The DFT code, phono3py 4.13 and FourPhonon 1.3, with our own scripts for the force constants", "known_error": "In our tests near 300 K, some in PBEsol, crystals that were too anharmonic for this method or had imaginary modes came out at 0.3 to 4 times the measured value."}, "notes": ["In r²SCAN the crystal has no gap, or one of under 0.1 eV. Heat that electrons carry, which is most of a good metal's, is left out, and so is their scattering of phonons. In our test, InAs, InSb and black phosphorus, whose calculated gaps are under 0.1 eV, came within 13% of their measured conductivities. Cu, TiC and θ-TaN came within 15% of the lattice's part in published calculations that have that scattering, but W was 4 times as high. Al was about 2 to 3.5 times as high as published even without it. TiN, HfN, TaC and NbC, which were checked for their high values, were 4 to 9 times as high as published lattice parts.", "An element's sites are numbered in the order in which the structure lists them.", "The supercells' electrons are smeared by 0.2 eV, which weakens any anomaly that comes from the Fermi surface.", "Wavevectors q are in the reciprocal axes of the conventional cell."], "caution": "Some of these results are doubtful; see the notes after them.", "structure": {"cell": {"a": 4.401, "b": 10.048, "c": 13.753}, "sites": [["Na", "4a", 0, 0, 0], ["Na", "4c", 0, 0.0116, 0.25], ["Na", "8f", 0, 0.3002, 0.1074], ["P", "4c", 0, 0.7165, 0.25], ["P", "8f", 0, 0.3973, 0.6159]], "relaxed_in": "r²SCAN", "starting_structure": "a calculated one from the Open Quantum Materials Database"}, "values": {"conductivity_W_per_m_K": null}, "ground_state": {"method": "r²SCAN", "program": "dft", "energy_above_hull_meV_per_atom": 3, "magnetic_order": "none"}, "notes_on_the_results": {"notes": ["The conductivity isn't settled, since in displacements as large as thermal motion's at 600 K the cubic forces are 37.1% of the harmonic ones, and we trust force constants of the lattice at rest only up to 30%. The fitted force constants give no imaginary phonon.", "Its phonons' widths are on average 8.3% of their frequencies, where we trust this perturbation theory only up to 8%. Without four-phonon scattering, whose calculated rates are unsure once they are so high, the mean width would be 5.4%. The solution itself came to 0.82 W/(m K), as a mean over directions. That and the figures below may be far off, and count as no values. In our tests, crystals that were too anharmonic mostly came out at 0.4 to 0.9 times their measured conductivities, but CuI at 4 times. The force constants were fitted to the forces in 100 randomly displaced supercells, without the long-range forces of Born charges, which need a gap.", "By direction, the solution came to 1.00 W/(m K) along a, 0.72 along b and 0.74 along c.", "The heat capacity is 1.87 MJ/(m³ K). In displacements as large as classical thermal motion's, the cubic forces are 37% of the harmonic ones. The strongest bonds set that figure, which says little of a loosely held atom. Over all the modes, most of which carry little heat, the phonons' widths are on average 8.3% of their frequencies, and would be 5.4% without four-phonon scattering. Four-phonon collisions make 20% of the scattering of those that carry the heat.", "Half of the heat is carried by phonons below 62 cm⁻¹, and nine tenths below 153, in a spectrum that reaches 479 and whose widest gap runs from 257 to 390. Half is carried by free paths of over 3.3 nm, in modes that hold 1.2% of the heat capacity. Half is carried by phonons that are faster than 2.7 km/s, and half by those that live longer than 1.2 ps. These medians follow whichever modes still carry the heat, so more scattering can raise them.", "By frequency, in steps of 20 cm⁻¹ from zero, the shares of the heat are 5, 25, 18, 15, 14, 7, 5, 3, 3 and 2%, with 3% above 200. By branch, counted from the lowest at each wavevector, the first 6 carry 14, 18, 21, 9, 8 and 5%, and the other 36 together 25%.", "These are the 8 modes with the largest shares of the heat on this mesh of 650 wavevectors, each with its number of equivalent wavevectors, its frequency, speed and lifetime, and their joint share: branch 3 at q = (1/13, 0, 0), ×2, 32 cm⁻¹, 5.4 km/s, 8.0 ps, 3.5%; branch 3 at q = (1/13, 1/5, 0), ×4, 48 cm⁻¹, 5.3 km/s, 3.2 ps, 2.5%; branch 3 at q = (1/13, 0, 1/5), ×4, 41 cm⁻¹, 5.3 km/s, 2.9 ps, 1.9%; branch 2 at q = (1/13, 0, 0), ×2, 20 cm⁻¹, 3.5 km/s, 9.4 ps, 1.7%; branch 3 at q = (0, 1/5, 0), ×2, 32 cm⁻¹, 4.7 km/s, 4.4 ps, 1.7%; branch 3 at q = (0, 0, 1/5), ×2, 24 cm⁻¹, 4.7 km/s, 6.6 ps, 1.6%; branch 2 at q = (0, 0, 1/5), ×2, 16 cm⁻¹, 3.4 km/s, 12 ps, 1.6%; branch 2 at q = (1/13, 1/5, 1/5), ×8, 31 cm⁻¹, 2.9 km/s, 3.9 ps, 1.5%. The modes nearest Γ also stand for the longer waves that the mesh misses, so their shares, and those of the lowest frequencies, depend on the mesh. The four-phonon rates are sampled at random, so the lifetime and share of a mode that is scattered mostly that way can be far off.", "It would be 20% higher without four-phonon scattering, the same with one isotope of each element, and the same by relaxation times, which treat every collision as resisting the flow. Tunnelling between modes gives 36% of it, or 0.29 W/(m K), which is left out of the shares of the heat above. Our own correction for the longest sound waves, which phono3py's mesh samples poorly, gives 8% of the conductivity. In grains of 100 nm, whose walls scatter every phonon, it is 0.77 W/(m K), or 94% as much. That includes 0.29 W/(m K) of tunnelling, which was calculated again with the walls' scattering added to the modes' widths. Of the heat in those grains, tunnelling aside, half is carried below 68 cm⁻¹ and nine tenths below 158, and the lowest three branches carry 49%. With tunnelling, the conductivity within such a grain is 0.94 W/(m K) along a, 0.68 along b and 0.70 along c. Tunnelling isn't calculated again for the mean values without four-phonon scattering and with one isotope of each element, but is held at 0.29 W/(m K).", "By the fitted force constants, the lowest optical mode at Γ is 68 cm⁻¹, moving the atoms mostly along b, with 83% of its kinetic energy on Na (53% on Na1 and 30% on Na3) and 17% on P (14% on P2); and the lowest mode of the waves that double the cell, at q = (0, 0, 1/2), is 36 cm⁻¹, moving the atoms mostly along b, with 51% of its kinetic energy on Na (27% on Na3 and 13% on Na1) and 49% on P (31% on P2 and 17% on P1). Under 40 cm⁻¹ the fit can be off by tens of cm⁻¹, and can hide a weak instability. A mode can be low because its atoms are heavy, so these shares needn't show which atom is held most loosely.", "At 600 K its phonons are strongly damped. Heat then also shifts their frequencies, which is left out, and can change the value by a third or more.", "A separate calculation of its harmonic spectrum, by frozen waves, found no imaginary mode at its own wavevectors."]}, "run_times": {"this_property": ["Drawing of randomly displaced supercells: 1 s on 4 vCPUs (AMD EPYC).", "r²SCAN single point, 104 runs: from 12 s (70 atoms, 12 k-points) to 81 s (70 atoms, 20 k-points) on 16 vCPUs, summing to 57 min.", "phono3py and FourPhonon, phonon Boltzmann transport with three-phonon scattering and randomly sampled four-phonon processes, after a fit of force constants to given forces (14 atoms, 650 three-phonon q-points): 3.8 min on 16 vCPUs (AMD EPYC).", "Together these used 16 vCPU-hours."]}}